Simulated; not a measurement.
{"formula": "Ca3GeTe4", "space_group": "Pmn2_1", "property": "electric field gradients and quadrupole couplings", "method": {"name": "r²SCAN+rVV10", "program": "dft", "known_error": "In our tests on 74 crystals, 83 quadrupole couplings of various elements lay typically 10% from the measured ones, and within 25% four times in five, though small ones can be far off."}, "notes": ["The gradients are for atoms at rest. Vzz is the tensor's principal value of largest size. A coupling is the size of eQVzz/h, for the isotope's tabulated quadrupole moment Q (Stone, IAEA, INDC(NDS)-0833, 2021). A site's number counts its element's sites in the structure's order.", "Spin–orbit coupling is left out, which can move the gradients at and beside Te. In our tests it moved some heavy elements' by next to nothing, and Bi's in Bi₂Se₃ by over half.", "The remaining notes are on the crystal's structure and ground state.", "The gap in r²SCAN+rVV10 is typically 20 to 30% too narrow, by our tests.", "With spin–orbit coupling a gap in r²SCAN+rVV10 is usually too narrow, so it needn't be nearer the real one than the gap without."], "structure": {"cell": {"a": 12.582, "b": 6.309, "c": 6.31}, "sites": [["Ca", "2a", 0, 0.2454, 0], ["Ca", "4b", 0.25, 0.2491, 0.4967], ["Ge", "2a", 0, 0.7849, 0.5355], ["Te", "2a", 0, 0.2264, 0.5021], ["Te", "2a", 0, 0.7479, 0.977], ["Te", "4b", 0.2441, 0.7497, 0.4975]], "relaxed_in": "r²SCAN+rVV10", "starting_structure": "a calculated one from the Alexandria database"}, "values": {"sites": {"Ca1": {"Vzz_1e21_V_per_m2": 0.42, "asymmetry": 0.68, "Vzz_axis": "along a (towards a neighbouring Te)", "isotope": "43Ca", "quadrupole_coupling_size_MHz": 0.411, "highest_NQR_line_MHz": 0.084}, "Ca2": {"Vzz_1e21_V_per_m2": 0.108, "asymmetry": 0.26, "Vzz_axis": "at 24° to its shortest bond (to Te)", "isotope": "43Ca", "quadrupole_coupling_size_MHz": 0.106, "highest_NQR_line_MHz": 0.023}, "Ge": {"Vzz_1e21_V_per_m2": 6.99, "asymmetry": 0.14, "isotope": "73Ge", "quadrupole_coupling_size_MHz": 33.1, "highest_NQR_line_MHz": 5.51}, "Te1": {"Vzz_1e21_V_per_m2": 30.9, "asymmetry": 0.06}, "Te2": {"Vzz_1e21_V_per_m2": 30.9, "asymmetry": 0.06}, "Te3": {"Vzz_1e21_V_per_m2": 14.6, "asymmetry": 0.01}}}, "ground_state": {"method": "r²SCAN+rVV10", "program": "dft", "energy_above_hull_meV_per_atom": 38, "magnetic_order": "none"}, "run_times": {"this_property": ["r²SCAN+rVV10 single point with electric field gradients (16 atoms, 72 k-points): 48 s on 4 vCPUs (AMD EPYC)."]}}